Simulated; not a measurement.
{"formula": "PaGeO4F", "space_group": "C2/m", "property": "spin–orbit splittings at the band edges", "method": {"name": "r²SCAN with spin–orbit coupling", "program": "dft", "known_error": "In our tests on 11 semiconductors with no atom heavier than tellurium, r²SCAN's split-off energies were typically 5% under the measured ones (in Carrier and Wei, arXiv:cond-mat/0403409), while its gaps are usually too narrow, and its spin splittings have had only one test against measurement (Sakano et al., arXiv:1205.3005)."}, "notes": ["The bands, and so the gap, were made self-consistent with spin–orbit coupling, with no atom moved.", "The crystal has an inversion, which with time reversal keeps every level twofold, so no band's spins are split.", "Coordinates of k are in the reciprocal axes of the conventional cell.", "The remaining notes are on the crystal's structure and ground state.", "Few compounds of Pa have been made, so a missing competing phase is likelier than usual.", "Where empty 5f levels set the gap, that in r²SCAN can be far narrower than a hybrid functional's, and we haven't tested it against measurement.", "With spin–orbit coupling a gap in r²SCAN is usually too narrow, so it needn't be nearer the real one than the gap without."], "values": {"r²SCAN_gap_without_the_coupling_eV": 3.41, "r²SCAN_gap_with_the_coupling_eV": 3.27, "valence_top_at": "Γ", "conduction_bottom_at": "zone-boundary point k = (1, 0, −0.5)", "valence_spin_splitting_meV": 0, "valence_spin_splitting_coefficient_α_eV_Å": 0, "conduction_spin_splitting_meV": 0, "conduction_spin_splitting_coefficient_α_eV_Å": 0}, "structure": {"cell": {"a": 9.343, "b": 6.971, "c": 6.815, "beta": 108.11}, "sites": [["Pa", "4i", 0.2233, 0, 0.134], ["Ge", "4i", 0.3481, 0, 0.7126], ["O", "4i", 0.2482, 0, 0.4537], ["O", "4i", 0.4588, 0, 0.2409], ["O", "8j", 0.2022, 0.3119, 0.1485], ["F", "4i", 0.0219, 0, 0.8345]], "relaxed_in": "r²SCAN", "starting_structure": "a calculated one from the Alexandria database"}, "ground_state": {"method": "r²SCAN", "program": "dft", "energy_above_hull_meV_per_atom": 31, "magnetic_order": "none"}, "notes_on_the_results": {"notes": ["Without the coupling, neither edge is a threefold level that lies clear of the other bands, so no split-off energy is given."]}, "run_times": {"this_property": ["r²SCAN+SOC single point with band energies (14 atoms, 48 k-points, with a search for the band edges over many further k-points): 31 s on 16 vCPUs (Intel Xeon)."]}}